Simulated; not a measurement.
{"formula": "PtSnTe", "space_group": "P2_13", "property": "piezoelectric response", "method": {"name": "r²SCAN, from the Berry phases and stresses of strained cells, the Born charges and the vibrations at Γ, at 0 K", "program": "dft", "known_error": "In our tests of r²SCAN on three crystals like wurtzite, d₃₃ was 2 to 20% from the measured one, and a soft crystal's coefficients, or those whose electrons' and atoms' parts largely cancel, can be much further off."}, "notes": ["The coefficients are the independent ones of one domain, in Voigt's notation, with x along a and y in the plane of a and b. e is for a held strain, and d for a free crystal. Both change sign in the inverted crystal.", "The values leave out spin–orbit coupling."], "caution": "Some of these results are doubtful; see the notes after them.", "values": {"largest_longitudinal_e_C_per_m2": 0.1, "largest_longitudinal_d_pC_per_N": 1.0, "largest_shear_d_pC_per_N": 1.7, "size_of_hydrostatic_d_pC_per_N": 0.0, "largest_longitudinal_g_mV_m_per_N": 3.0, "largest_thickness_coupling_k2_percent": 0.0, "largest_shear_thickness_coupling_k2_percent": 0.0, "largest_clamped_film_e31f_C_per_m2": 0.11, "largest_harvesting_figure_GPa": 0.04, "e_C_per_m2": {"e14": 0.09}, "d_pC_per_N": {"d14": 1.7}, "elastic_constants_GPa": {"C11": 206, "C12": 57.4, "C44": 53.2}}, "structure": {"cell": {"a": 6.544}, "sites": [["Pt", "4a", 0.2533, 0.2533, 0.2533], ["Sn", "4a", 0.8761, 0.8761, 0.8761], ["Te", "4a", 0.6231, 0.6231, 0.6231]], "relaxed_in": "r²SCAN", "starting_structure": "a calculated one from the Materials Project"}, "ground_state": {"method": "r²SCAN", "program": "dft", "energy_above_hull_meV_per_atom": 14, "magnetic_order": "none"}, "notes_on_the_results": {"notes": ["Those differ slightly, which adds to the error of any difference between the runs, and can by itself fail a check.", "The longitudinal e is largest in size along [111], at +0.10 C/m². Of that, −0.21 comes from the electrons with the atoms held, and +0.31 from the atoms' shifts, to which the vibration at 137 cm⁻¹ (54% Te and 37% Sn, by kinetic energy) gives +0.28.", "A plate's most nearly longitudinal thickness vibration has a coupling k² of under 0.1%, however the plate is cut. A shear thickness vibration's k² is under 0.1% in any cut.", "In a film that its substrate holds in the plane, the transverse coefficient e₃₁,f, which is the charge on its faces for a stretch in the plane, is up to 0.11 C/m² in size, with the film's normal along (x, y, z) = (0.41, 0.41, 0.82). With that normal, e₃₁,f is −0.11 C/m² for a stretch along (x, y, z) = (0.71, −0.71, 0.00), against −0.03 for one across that. Of the −0.11, +0.23 comes from the electrons with the atoms held, and −0.34 from the atoms' shifts, to which the vibration at 137 cm⁻¹ (54% Te and 37% Sn, by kinetic energy) gives −0.30. The harvesting figure e₃₁,f²/ε is under 0.1 GPa.", "In size, the largest longitudinal d is 1.0 pC/N, along [111]. The largest voltage coefficient g of a plate with electrodes on its faces, which is d over the free crystal's permittivity, both along its normal, is 3.0 mV m/N, along [111]. The largest shear coefficient of any cut is 1.7 pC/N in size, with the field along [001], and the shear in the plane normal to the field. The crystal isn't polar, so an equal pressure on all sides gives no polarisation.", "The remaining notes are on the crystal's structure and ground state.", "The crystal lies 14 meV per atom above another structure of this formula, one built by analogy in space group Pbca.", "Without spin–orbit coupling, a narrow gap in r²SCAN of a compound of Sb, Te, Hg or Tl can be too wide as well as too narrow."]}, "run_times": {"this_property": ["r²SCAN DFPT Γ-point phonons, permittivity and Born charges with their ground state (12 atoms, 128 k-points, 686-point k-mesh for the density and further k-points of its own for the field's response): 6.2 min on 4 vCPUs (Intel Xeon 6975P-C).", "r²SCAN single point with Berry-phase polarisation, 2 runs (12 atoms, 7×7×7 k-mesh): 19 to 51 s each on 4 vCPUs (Intel Xeon 6975P-C).", "r²SCAN single point with Berry-phase polarisation (12 atoms, 7×7×7 k-mesh): 1.8 min on 16 vCPUs (AMD EPYC).", "Together these used 58 vCPU-minutes."]}}